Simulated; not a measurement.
{"formula": "RhSi4P4", "space_group": "P1", "property": "orbital make-up of the electronic states", "method": {"name": "r²SCAN, with Löwdin's projections of the states", "program": "our DFT code", "known_error": "In our tests on 61 crystals, our DFT code and VASP agreed within 0.05 eV on a centre and 1 point on a share nine times in ten, but another choice of orbitals often changes a share by 10 to 60% of itself, and typically moves a centre by 0.1 eV, or by 0.3 for an early metal's d and 0.7 for a metal's p."}, "notes": ["Our DFT code projects the states on free atoms' orbitals, made orthogonal by Löwdin's method, and our own script averages over energy, so counts and shares are approximate.", "A shell's centre is the mean energy of the middle 80% of its filled states, over all its element's atoms, and its marks are the means around their 10% and 90% points. Its count includes its share of the bonds, so a formally empty shell has one too.", "Energies are from the Fermi level, and states are counted down to −12 eV, or −17 for Si 3p and P 3p. A shell may have gaps between its marks, so its centre is a mean and needn't be a level. Weight in a distant band can pull a mark far out, and the centre too.", "Densities of states are of both spins, and are converged to about 5%, except beside narrow peaks and in dips. Those at the Fermi level are averaged over about 0.1 eV, so beside a steep edge they take in its tail.", "The rest of the states lies in shells that aren't named, such as most elements' outer s, or in no orbital, as between the atoms. Most metals' empty p shells aren't projected on, so their neighbours' counts and shares take in part of that weight."], "structure": {"cell": {"a": 4.974, "b": 5.701, "c": 6.215, "alpha": 84.54, "beta": 67.32, "gamma": 70.11}, "sites": [["Rh", "1a", 0, 0, 0], ["Si", "1a", 0.2357, 0.351, 0.4362], ["Si", "1a", 0.3571, 0.595, 0.8888], ["Si", "1a", 0.6753, 0.7741, 0.231], ["Si", "1a", 0.8463, 0.9741, 0.6923], ["P", "1a", 0.1665, 0.024, 0.3222], ["P", "1a", 0.3442, 0.236, 0.7605], ["P", "1a", 0.6202, 0.4199, 0.1263], ["P", "1a", 0.767, 0.6496, 0.5706]], "relaxed_in": "r²SCAN", "starting_structure": "a calculated one from the Alexandria database"}, "values": {"filled_shells": {"Rh 4d": {"electrons_per_atom": 8.3, "centre_eV": -4.34, "lower_mark_eV": -6.5, "upper_mark_eV": -2.9}, "Si 3p": {"electrons_per_atom": 2.5, "centre_eV": null, "lower_mark_eV": null, "upper_mark_eV": -2.9}, "P 3p": {"electrons_per_atom": 3.6, "centre_eV": -5.58, "lower_mark_eV": -9.7, "upper_mark_eV": -2.9}}, "states_at_the_fermi_level_per_eV_per_atom": 0.39, "mean_states_per_eV_per_atom_in_ranges_from_the_fermi_level": {"−1.5 to 0 eV": 0.074, "−0.3 to 0 eV": 0.29, "0 to 0.3 eV": 0.51, "0 to 1.5 eV": 0.53}, "shares_at_the_fermi_level_percent": {"Si 3p": 27, "Rh 4d": 20, "P 3p": 19, "the rest": 35}, "states_at_the_fermi_level_per_eV_per_atom_of_its_element": {"Rh 4d": 0.69, "Si 3p": 0.23, "P 3p": 0.17}}, "ground_state": {"method": "r²SCAN", "program": "our DFT code", "energy_above_hull_meV_per_atom": 77, "magnetic_order": "none"}, "notes_on_the_results": {"notes": ["Part of Si 3p lies far down, among the s bands, which pull its lower mark down to −13.0 eV, and can pull its centre too, which comes out at −6.15 eV, so neither is given as a value.", "Within 1.5 eV of the Fermi level the density of states, per eV and atom and averaged over about 0.1 eV, is highest (0.62) at the upper end of that range. Unaveraged, it is under 0.002, as in a gap or a very light band, from about −2.03 to −0.63 eV."]}, "run_times": {"this_property": ["Our DFT code, r²SCAN single point with density of states (9 atoms, 336 k-points, 2,160-point k-mesh for the density of states): 58 s on 16 vCPUs (AMD EPYC)."]}}